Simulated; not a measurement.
{"formula": "Cs2Cu3HfF12", "space_group": "R-3m", "property": "effective masses", "method": {"name": "r²SCAN without spin–orbit coupling or phonons, as the bare bands' conductivity masses, averaged over each edge's carriers at 300 K", "program": "The DFT code and BoltzTraP2 26.3.1", "known_error": "We have no test on magnets or on bands as narrow as its electrons' and holes', whose masses depend strongly on the functional, and whose real carriers often hop as small polarons."}, "notes": ["A carrier's mass is the harmonic mean over directions.", "The distance to the next band is the least at one k-point, among the states within 0.1 eV of the edge.", "The masses are averaged over magnetic domains.", "A density-of-states mass is that of one band with both spins which would hold as many carriers.", "The moments are held in their order, which a real crystal may have lost at 300 K. Another order, even of nearly the same energy, can halve or double a heavy mass.", "Values are capped at 50 mₑ. A heavier mass is only rough, and the interpolation's noise can make it far too light.", "Coordinates of k are in the reciprocal axes of the conventional cell.", "The remaining notes are on the crystal's structure and ground state.", "r²SCAN can choose the wrong magnetic order, or give one to a crystal that really has none."], "caution": "Some of these results are doubtful; see the notes after them.", "values": {"electron_mass_mₑ": 3.7, "electron_masses_by_direction_mₑ": {"in the ab plane": 2.5, "along c": "over 50"}, "electron_density_of_states_mass_mₑ": 4.1, "effective_density_of_conduction_states_at_300_K_per_cm3": 2.1e+20, "conduction_bottom_at": "zone-boundary point k = (0, 0, 1.5)", "distance_to_the_next_conduction_band_of_its_spin_eV": 0.71, "distance_to_the_conduction_bottom_of_the_other_spin_eV": 0.48, "hole_mass_mₑ": 14, "hole_masses_by_direction_mₑ": {"in the ab plane": 16, "along c": 10}, "hole_density_of_states_mass_mₑ": 8.5, "effective_density_of_valence_states_at_300_K_per_cm3": 6.2e+20, "valence_top_at": "zone-boundary point k = (0, 0, 1.5)", "distance_to_the_next_valence_band_of_its_spin_eV": 0.02, "distance_to_the_valence_top_of_the_other_spin_eV": 0.03}, "structure": {"cell": {"a": 7.13, "c": 20.55}, "sites": [["Cs", "6c", 0, 0, 0.3955], ["Cu", "9d", 0.5, 0, 0.5], ["Hf", "3a", 0, 0, 0], ["F", "18h", 0.1299, 0.8701, 0.1806], ["F", "18h", 0.1348, 0.8652, 0.9458]], "relaxed_in": "r²SCAN", "starting_structure": "a calculated one from the Materials Cloud three-dimensional crystals database, as copied in the data set Massive Atomic Diversity"}, "ground_state": {"method": "r²SCAN", "program": "dft", "energy_above_hull_meV_per_atom": 1, "magnetic_order": "ferrimagnetic", "kind_of_order_is_decided_in_this_method": false}, "notes_on_the_results": {"notes": ["Electrons, whose edge lies at the zone-boundary point k = (0, 0, 1.5): 2.49 mₑ in the ab plane and over 3400 along c, with a harmonic mean of 3.74. Their density-of-states mass, that of one band with both spins which would hold as many carriers as all their valleys do, is 4.07 mₑ. At the edge's own wavevector, the next band of its spin lies 1.10 eV higher. Among the states within 0.1 eV of the edge, that vertical distance falls to about 0.71 eV. The other spin's edge lies about 0.48 eV higher.", "The gap of these bands, 1.29 eV, is well under HSE06's, 4.72, but HSE06 can overstate the gaps of such compounds, so either may be the nearer.", "The remaining notes are on the crystal's structure and ground state.", "The magnetic order is undecided, since the lowest states are too close to rank with confidence.", "The gap depends on the order: in r²SCAN and on the same k-points, another state, with opposed spins and no net moment, has a gap that is 0.17 eV wider.", "A non-collinear magnetic order, of which none was calculated, is likely to be lower.", "In its magnetic order, a distortion shifts atoms by up to 0.02 Å, which is averaged out in the structure that is given.", "Without a U, the gap in r²SCAN of a compound with moments on an open d shell can be several times too narrow."]}, "run_times": {"this_property": ["r²SCAN single point with band energies, 5 runs (18 atoms, 200 k-points, spin-polarised): from 22 s (bands at 1 k-point) to 68 s (bands at 320 k-points) on 16 vCPUs (AMD EPYC), summing to 3.8 min.", "BoltzTraP2, band interpolation and Boltzmann transport (18 atoms, 7 bands, 311 irreducible k-points): 4 s on 4 vCPUs (Intel Xeon).", "Together these used 61 vCPU-minutes."]}}